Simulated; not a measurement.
{"formula": "LiZnF3", "space_group": "R3c", "property": "elastic stiffness", "method": {"name": "r²SCAN, from the stresses under strains of about 1% with the atoms relaxed, at 0 K", "program": "dft", "known_error": "In our tests of r²SCAN on semiconductors and insulators without moments, the bulk modulus was typically 6% from the measured one (167 crystals), and the shear modulus 4%, mostly too high (57)."}, "notes": ["The constants are the independent ones, in Voigt's notation, with x along a and y in the plane of a and b.", "The first three moduli are a polycrystal's, as Hill's means of Reuss's and Voigt's bounds, and they give the sound speeds and the Debye temperature. The hydrostatic bulk modulus is a single crystal's, in the limit of zero pressure. The minimum conductivity is Cahill's estimate of what vibrations alone would carry in the same solid fully disordered, at high temperature, and isn't the crystal's.", "An elastically stable crystal can still have unstable vibrations.", "The remaining notes are on the crystal's structure and ground state.", "The gap of a halide in r²SCAN is typically 25 to 35% too narrow, by our tests."], "structure": {"cell": {"a": 5.065, "c": 13.77}, "sites": [["Li", "6a", 0, 0, 0], ["Zn", "6a", 0, 0, 0.2069], ["F", "18b", 0.0021, 0.3092, 0.1071]], "relaxed_in": "r²SCAN", "starting_structure": "a calculated one, made by putting other elements into a structure from the Materials Project or the Crystallography Open Database and relaxing it with the learned potential PET-OMat"}, "values": {"bulk_modulus_GPa": 81.1, "shear_modulus_GPa": 38.2, "young_modulus_GPa": 99.0, "poisson_ratio": 0.3, "elastically_stable": true, "elastic_constants_GPa": {"C11": 135, "C12": 59.6, "C13": 54.4, "C33": 124, "C44": 39.0, "C14": 0.6}, "density_g_per_cm3": 4.21, "hydrostatic_bulk_modulus_GPa": 81.0, "bulk_modulus_bounds_GPa": [81.0, 81.2], "shear_modulus_bounds_GPa": [38.2, 38.2], "universal_anisotropy_index": 0.01, "bulk_over_shear_modulus": 2.12, "young_moduli_along_x_y_z_GPa": [99.8, 99.8, 93.8], "linear_compressibilities_along_x_y_z_per_TPa": [3.82, 3.82, 4.7], "longitudinal_sound_speed_km_per_s": 5.6, "transverse_sound_speed_km_per_s": 3.01, "mean_sound_speed_km_per_s": 3.36, "debye_temperature_K": 462, "minimum_lattice_thermal_conductivity_W_per_m_K": 1.4}, "ground_state": {"method": "r²SCAN", "program": "dft", "energy_above_hull_meV_per_atom": 6, "magnetic_order": "none"}, "run_times": {"this_property": ["r²SCAN relaxation in a fixed cell for the elastic constants, 4 runs (10 atoms, 6×6×6 k-mesh, 4 steps): 13 to 41 s each on 4 vCPUs, summing to 1.7 min."]}}